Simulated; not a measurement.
{"formula": "PtSnTe", "space_group": "Pca2_1", "property": "self-trapping of a carrier as a small polaron", "of": {"carrier": "hole"}, "method": {"name": "r²SCAN supercell at one k-point, searched from several distortions in PBEsol, with the carrier's self-interaction avoided by taking its energy from an orbital of the distorted, neutral cell and its forces from a run with a twentieth of it", "program": "VASP 6.6.1, with our DFT code for the permittivities", "known_error": "In 34 cases in oxides and halides, of which only three were free holes, it agreed with measurement on whether a carrier traps itself."}, "notes": ["A starting distortion around a single atom was calculated for Te, Pt and Sn. Much of the valence-band top lies on Pt.", "The values leave out spin–orbit coupling."], "caution": "Some of these results are doubtful; see the notes after them.", "structure": {"cell": {"a": 6.542, "b": 6.567, "c": 6.528}, "sites": [["Pt", "4a", 0.0043, 0.2452, 0], ["Sn", "4a", 0.1286, 0.1189, 0.37], ["Te", "4a", 0.1247, 0.6287, 0.1229]], "relaxed_in": "r²SCAN", "starting_structure": "a calculated one from the Materials Cloud three-dimensional crystals database, as copied in the data set Massive Atomic Diversity"}, "values": {"trapping_energy_eV": 0.0}, "ground_state": {"method": "r²SCAN", "program": "our DFT code", "energy_above_hull_meV_per_atom": 0, "magnetic_order": "none"}, "notes_on_the_results": {"notes": ["The supercell has 48 atoms, and its images lie 11.3 Å apart. In that cell, at one mean-value k-point, away from Γ, VASP relaxed four starting distortions with PBEsol, in which none bound the hole, and then the likeliest of them with r²SCAN. In r²SCAN, at that k-point, the undistorted cell's highest filled orbital is 49% on Te, 31% on Pt and 19% on Sn, counting only what lies within spheres about the atoms.", "No self-trapped hole was found. From the likeliest starting structure it spread too far to count as localised in both functionals, even when the forces that it exerts on the atoms were artificially increased. So the trapping energy is given as 0. A large polaron, wider than the cell, isn't ruled out.", "Another form of this crystal is 4 meV per atom lower, so this one may be unstable to a distortion that this supercell can't hold.", "The remaining notes are on the crystal's structure and ground state.", "Without spin–orbit coupling, a narrow gap in r²SCAN of a compound of Sb, Te, Hg or Tl can be too wide as well as too narrow."]}, "run_times": {"this_property": ["Our DFT code, r²SCAN single point (12 atoms, 36 k-points): 12 s on 4 vCPUs (AMD EPYC).", "Our DFT code, r²SCAN DFPT permittivity and Born charges with their ground state (12 atoms, 36 k-points): 6.2 min on 16 vCPUs (Intel Xeon).", "Our DFT code, r²SCAN DFPT Γ-point phonons with their ground state (12 atoms, 36 k-points): 28 min on 16 vCPUs (Intel Xeon)."]}}